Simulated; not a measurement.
{"formula": "MgMnO(AsO4)", "space_group": "P2_12_12_1", "property": "orbital make-up of the electronic states", "method": {"name": "r²SCAN+U (U = 1.7 eV on Mn), with Löwdin's projections of the states", "program": "our DFT code", "known_error": "In our tests on eleven compounds of Cr to Ni, VASP's U, which acts on other orbitals than our DFT code's, gave the d states 1 to 9 points more of the valence edge, in one made the lowest empty state another band's, and moved the d states' centre up by up to 0.4 eV and the anion's p down by up to 0.6 in the five where those were compared, while another choice of orbitals often changes a share by 10 to 60% of itself."}, "notes": ["Our DFT code projects the states on free atoms' orbitals, made orthogonal by Löwdin's method, and our own script averages over energy, so counts and shares are approximate.", "A shell's centre is the mean energy of the middle 80% of its filled states, over all its element's atoms, and its marks are the means around their 10% and 90% points. Its count includes its share of the bonds, so a formally empty shell has one too.", "What a shell has below the lowest energy that is counted, as in the 2s bands of N, O and F, is left out, so its count can be short.", "Energies are from the valence-band top, and states are counted down to −12 eV, or −17 for As 4s. A shell may have gaps between its marks, so its centre is a mean and needn't be a level. Weight in a distant band can pull a mark far out, and the centre too.", "The U lowers the filled states of the shell that it acts on and raises the empty ones, so these figures depend on its size.", "The shares of the highest filled and the lowest empty state are means over any states that are degenerate with them. Those within 0.3 eV can differ, since a flatter band nearby can outweigh that state.", "The rest of the states lies in shells that aren't named, such as most elements' outer s, or in no orbital, as between the atoms. Most metals' empty p shells aren't projected on, so their neighbours' counts and shares take in part of that weight.", "The remaining notes are on the crystal's structure and ground state.", "In our tests on oxides, the gap in r²SCAN with a U missed measured ones by 0.5 eV on average, and was about as often too wide as too narrow.", "r²SCAN+U can choose the wrong magnetic order, or give one to a crystal that really has none."], "caution": "The crystal's structure or ground state is in some doubt; see the notes after the results.", "values": {"filled_shells": {"Mn 3d": {"electrons_per_atom": 4.9, "centre_eV": -3.59, "lower_mark_eV": -5.8, "upper_mark_eV": -1.0}, "As 4s": {"electrons_per_atom": 0.5, "centre_eV": -9.64, "lower_mark_eV": -9.8, "upper_mark_eV": -8.0}, "As 4p": {"electrons_per_atom": 1.2, "centre_eV": -5.9, "lower_mark_eV": -6.9, "upper_mark_eV": -3.5}, "O 2p": {"electrons_per_atom": 5.1, "centre_eV": -3.53, "lower_mark_eV": -6.7, "upper_mark_eV": -1.5}}, "shares_within_0.3_eV_of_the_valence_band_top_percent": {"O 2p": 54, "Mn 3d": 43, "the rest": 3}, "shares_within_0.3_eV_of_the_conduction_band_bottom_percent": {"Mn 3d": 52, "O 2p": 33, "As 4p": 2, "As 4s": 1, "the rest": 12}, "shares_of_the_highest_filled_state_percent": {"O 2p": 57, "Mn 3d": 41, "the rest": 2}, "shares_of_the_lowest_empty_state_percent": {"Mn 3d": 54, "O 2p": 28, "As 4p": 2, "As 4s": 1, "the rest": 14}, "other_spins_edge_below_the_valence_band_top_eV": 1.25, "other_spins_edge_above_the_conduction_band_bottom_eV": 1.55, "top_and_bottom_have_opposite_spins": false}, "structure": {"cell": {"a": 5.948, "b": 8.15, "c": 8.43}, "sites": [["Mg", "4a", 0.1147, 0.1607, 0.3169], ["Mn", "4a", 0.2444, 0.7522, 0.4944], ["As", "4a", 0.0103, 0.0812, 0.6828], ["O", "4a", 0.0048, 0.1515, 0.0959], ["O", "4a", 0.0121, 0.3887, 0.8953], ["O", "4a", 0.0549, 0.2141, 0.5366], ["O", "4a", 0.2314, 0.6326, 0.7248], ["O", "4a", 0.2294, 0.0642, 0.8114]], "relaxed_in": "r²SCAN+U (U = 1.7 eV on Mn)", "starting_structure": "a calculated one from the Materials Project"}, "ground_state": {"method": "r²SCAN+U", "program": "our DFT code", "energy_above_hull_meV_per_atom": 79, "magnetic_order": "ferromagnetic"}, "notes_on_the_results": {"notes": ["The remaining notes are on the crystal's structure and ground state.", "The gap depends on the magnetic order: on the k-points of the final runs in r²SCAN+U, an order with opposed spins at +0.9 meV per Mn has a gap about 0.4 eV wider than the given order's.", "The electrons with a U may settle in several states, and this is the lowest that a search found in this cell."]}, "run_times": {"this_property": ["Our DFT code, r²SCAN+U single point with density of states (32 atoms, 45 k-points, 490-point k-mesh for the density of states, spin-polarised): 3.8 min on 16 vCPUs (AMD EPYC)."]}}